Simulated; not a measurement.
{"step": "cyclo[C(O)CH2CHCHCHCHCH2CH]* + O* → cyclo[C(O)CH2CHCHCHCHCHCH]* + OH*", "face": "Cu(111)", "about": "Part of a network of reactions for the thermal atomic layer deposition of Cu on itself. The slab was cut from the crystal at rev-vdW-DF2's lattice (a = 3.608 Å), and is 6.2 Å thick, with its lowest 50% of atoms held. In rev-vdW-DF2's tests of this slab with Cl, CO and an adatom, a finer k-mesh than the energies' moved an energy of adsorption by up to 0.02 eV (1.4%), a wider cell (where the site was the same) by 0.03 eV (2.2%), and more held layers by 0.04 eV (3.0%), where the percentages are of those energies' mean size.", "method": "Plane-wave PAW DFT in our DFT code. rev-vdW-DF2 made the structures and vibrations, from starts that learned potentials proposed, and r²SCAN+rVV10, optB88-vdW and RPBE are single points on those structures. optB88-vdW is close kin to rev-vdW-DF2, so their agreement shows little, and RPBE has no dispersion, so it binds large fragments too weakly. A star marks what is adsorbed. Each fragment is alone in its cell on a clean face, where a film that grows is crowded and rough. Energies are electronic, with no zero-point energy unless they say so. The slab is Cu100, with its lowest 50 atoms held, in a cell of 1.41 nm² by 22.5 Å, with a dipole correction. Its k-mesh is 2×2 shifted for structures and 3×3 shifted for energies, which are extrapolated from a Gaussian smearing of 0.2 eV. Each energy had a search for lower electronic states. rev-vdW-DF2's also tested for a magnet, and the other methods have spin only where it found one. Wavenumbers are with the slab held still, so by the reduced mass the stretch of a bond to one of its atoms is too low, by up to about half where that atom is much the lighter. Reactants and products are each at their lowest found, and apart, from runs that aren't among those timed here. Atoms count as bonded within 1.22 times the sum of their covalent radii plus 0.1 Å, and hollows of different stacking aren't told apart.", "search": "The learned potential PET-MAD began 18 scans and 40 guesses with the bonds half made, and refined the lowest, which it also tried at 24 other places. Another learned potential climbed from 32 copies of the lowest tops. DFT tried 2 of the lowest paths, and a lower one may exist. Moves between sites and conformers are taken to be faster than the step. One calculator jumped between all these structures, which is the likely cause of any warning on its trajectory's energy.", "known_errors": ["Against 15 barriers of small molecules on Ru, Rh, Ir and NiAl, derived from measurements (three are those of functionals that match molecular beams, one of them RPBE), the mean absolute error was 0.41 eV (46% of the mean size) in rev-vdW-DF2, 0.50 (55%) in r²SCAN+rVV10, 0.35 (39%) in optB88-vdW and 0.16 (18%) in RPBE. On average rev-vdW-DF2 put the 7 from the gas 0.56 eV (77%) too low, the 5 splittings on the surface 0.29 eV (31%) too low and the 3 recombinations 0.28 eV (22%) too high. In rev-vdW-DF2, 29 differences between them of over 0.2 eV (0.87 on average) were 58% off, and 86% had the right sign. So rev-vdW-DF2 missed our pass mark (0.2 eV and 25%, with differences under 50% off and 85% right in sign). RPBE met it. Trends between faces are barely tested. No measured case had a halogen, a precursor or a large ligand, or was on Mo or a silicide.", "A random 162 steps were searched again on PET-MAD alone, about three times as hard and from another seed. In rev-vdW-DF2 its top was over 0.1 eV lower (about 14% of a typical barrier) in 24, and that much higher in 11. Only 10 of the lower ones were converged saddles that lead to the products, and those were at most 0.5 eV lower.", "As a test of the program alone, VASP made r²SCAN+rVV10 single points on the same structures for 1099 steps of smaller fragments without spin. Its barriers differed from our DFT code's by a mean 0.004 eV (0.6% of their mean size), and by at most 0.03."], "outcome": "The top is a saddle that was converged on DFT's forces, with a negative curvature along its mode. DFT relaxations from its two sides gave the structures before and after it. Those could stop at 0.05 eV/Å, so either may be a shelf and no true minimum.", "top_above_the_reactants_eV": {"rev-vdW-DF2": 0.41, "r²SCAN+rVV10": 0.51, "optB88-vdW": 0.42, "RPBE": 0.43, "range": "0.10 eV, 23% of their mean size (0.10 eV without RPBE)"}, "reaction_energy_eV": {"rev-vdW-DF2": -0.5, "r²SCAN+rVV10": -0.57, "optB88-vdW": -0.47, "RPBE": -0.41, "range": "0.16 eV, 33% of their mean size (0.10 eV without RPBE)", "signs": "agree"}, "rates": {"about": "By transition-state theory, at kT/h over the highest in free energy of the top and the two sides, with no tunnelling, diffusion or count of equivalent paths. Where two fragments meet, a constant is per site, and is to be multiplied by both coverages. The adsorbate's atoms vibrate harmonically on a rigid slab, with imaginary modes and those under 50 cm⁻¹ raised to that, which understates the entropy of what is loosely bound.", "°C": [200, 300, 400], "forward": {"rev-vdW-DF2_zero_point_change_to_the_top_eV": -0.15, "rev-vdW-DF2_prefactor_over_the_top_at_300_°C_per_s": "4.0e+12", "log10_rate_constant_per_s": {"rev-vdW-DF2": [9.7, 10.3, 10.7], "r²SCAN+rVV10": [8.7, 9.4, 9.9], "optB88-vdW": [9.6, 10.2, 10.6], "RPBE": [9.5, 10.1, 10.5], "range": [1.0, 0.9, 0.8], "range_without_RPBE": [1.0, 0.9, 0.8]}}, "backward": {"rev-vdW-DF2_zero_point_change_to_the_top_eV": -0.1, "rev-vdW-DF2_prefactor_over_the_top_at_300_°C_per_s": "1.5e+12", "log10_rate_constant_per_s": {"rev-vdW-DF2": [3.6, 5.1, 6.1], "r²SCAN+rVV10": [1.8, 3.6, 4.9], "optB88-vdW": [3.7, 5.2, 6.2], "RPBE": [4.3, 5.7, 6.6], "range": [2.5, 2.1, 1.7], "range_without_RPBE": [1.9, 1.6, 1.3]}}}, "in_rev-vdW-DF2": {"apart": {"cyclo[C(O)CH2CHCHCHCHCH2CH]*": "O to 2 Cu; C to 1 Cu (×5)", "O*": "O to 3 Cu", "OH*": "O to 3 Cu", "cyclo[C(O)CH2CHCHCHCHCHCH]*": "O to 2 Cu; C to 1 Cu (×4)"}, "along_the_path": {"before": {"eV_against_the_top_on_the_structures_mesh": -0.49, "parting_C5–H7_Å": 1.1, "forming_H7–O19_Å": 2.3, "bonded": "O to 2 Cu; C to 1 Cu (×4); O to 3 Cu"}, "top": {"eV_against_the_top_on_the_structures_mesh": 0.0, "parting_C5–H7_Å": 1.31, "forming_H7–O19_Å": 1.35, "bonded": "O to 2 Cu; C to 1 Cu (×4); O to 3 Cu"}, "after": {"eV_against_the_top_on_the_structures_mesh": -0.77, "parting_C5–H7_Å": 2.48, "forming_H7–O19_Å": 0.97, "bonded": "O to 2 Cu; C to 1 Cu (×2); O to 3 Cu"}}, "at_the_top": {"bonds_to_the_slab_Å": {"O1–Cu(s)": [2.06, 2.13], "C2–Cu(s)": [2.38], "C3–Cu(s)": [2.33], "C10–Cu(s)": [2.35], "C14–Cu(s)": [2.17], "O19–Cu(s)": [1.94, 1.95, 1.98]}, "own_bonds_Å": {"O1–C2": 1.32, "C2–C3": 1.4, "C3–C5": 1.48, "C5–H7": 1.31, "C5–C8": 1.43, "C8–C10": 1.4, "C10–C12": 1.45, "C12–C14": 1.4, "C2–C16": 1.51, "C14–C16": 1.51}, "bader_charge_e": -1.41, "bader_charges_e": {"O1": -1.11, "C2": 0.6, "C3": -0.12, "C5": -0.11, "C8": -0.02, "C10": -0.1, "C12": -0.09, "C14": -0.1, "C16": 0.04, "O19": -1.02}, "work_function_eV": {"clean": 5.04, "with_it": 4.27}, "d_band_centre_of_the_bonded_atoms_when_clean_eV": -2.45, "largest_move_of_a_slab_atom_Å": 0.16, "wavenumbers_cm-1": "1220i 75 88 117 143 186 187 204 224 269 297 315 336 360 438 465 491 507 615 659 689 709 727 780 806 818 852 874 906 935 951 969 1032 1097 1148 1196 1207 1235 1249 1272 1285 1298 1345 1389 1407 1432 1454 1463 1506 2869 2904 2917 2940 3002 3006 3023 3036", "structure_Å": "O1 0.00 0.00 1.66; C2 -1.10 0.47 2.23; C3 -1.43 1.82 2.21; H4 -0.57 2.49 2.00; C5 -2.56 2.49 2.89; H6 -2.26 3.08 3.77; H7 -2.82 3.55 2.16; C8 -3.90 1.98 3.00; H9 -4.55 2.69 3.52; C10 -4.61 0.91 2.44; H11 -5.69 1.02 2.55; C12 -4.27 -0.47 2.16; H13 -5.17 -1.10 2.05; C14 -3.08 -1.18 2.31; H15 -3.19 -2.26 2.47; C16 -1.89 -0.56 3.01; H17 -1.17 -1.35 3.27; H18 -2.25 -0.09 3.94; O19 -3.02 4.52 1.25; Cu(s) -0.49 -1.31 0.05; Cu(s) 0.83 0.97 0.04; Cu(s) -1.86 1.04 0.05; Cu(s) -4.43 0.97 0.10; Cu(s) -3.08 -1.27 0.14; Cu(s) -3.15 3.15 -0.13; Cu(s) -4.41 5.40 0.15; Cu(s) -1.72 5.40 0.10"}}, "notes": ["Whatever has over nine atoms other than H is in a wider cell than the rest. Each energy is taken against its own cell's clean slab."], "run_times": ["a search for a fragment's poses with the learned potential PET-MAD (118 atoms): 1,120 s on 16 vCPUs (AMD EPYC).", "a search for a step's saddles with the learned potential PET-MAD (119 atoms): 1,730 s on 16 vCPUs (Intel Xeon).", "rev-vdW-DF2 search for a saddle and its ends in our DFT code, with the learned potential PET-MAD choosing the steps (119 atoms): 1,967 s on 16 vCPUs (Intel Xeon).", "rev-vdW-DF2 relaxation of a slab in our DFT code (100 atoms): 52 s on 16 vCPUs (AMD EPYC).", "rev-vdW-DF2 single point on a slab in our DFT code, with a search for lower electronic states, 3 runs (100 to 119 atoms): 53 to 1,553 s each on 16 vCPUs (AMD EPYC, Intel Xeon).", "r²SCAN+rVV10 single point on a slab in our DFT code, with a search for lower electronic states, 2 runs (100 to 119 atoms): 386 to 388 s each on 16 vCPUs (AMD EPYC, Intel Xeon).", "optB88-vdW single point on a slab in our DFT code, with a search for lower electronic states, 2 runs (100 to 119 atoms): 115 to 138 s each on 16 vCPUs (AMD EPYC, Intel Xeon).", "RPBE single point on a slab in our DFT code, with a search for lower electronic states, 2 runs (100 to 119 atoms): 48 to 114 s each on 16 vCPUs (AMD EPYC).", "searches for saddles and their ends with a learned potential, and not DFT (119 atoms): 9 s on one shared H100.", "rev-vdW-DF2 force constants of an adsorbate by finite differences in our DFT code, 4 runs (119 atoms): 1,011 to 2,113 s each on 16 vCPUs (AMD EPYC, Intel Xeon)."]}